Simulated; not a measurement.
{"step": "H2* → 2 H*", "covered_by": "CH2CHCH2*, 3 in the cell, or 2.9 a nm²", "face": "Ru(0001)", "about": "Part of a network of reactions for the thermal atomic layer deposition of Ru on itself. The slab was cut from the crystal at rev-vdW-DF2's lattice (a = 2.711, c = 4.276 Å), and is 6.4 Å thick, with its lowest 50% of atoms held. In rev-vdW-DF2's tests of this slab with Cl, CO and an adatom, a finer k-mesh than the energies' moved an energy of adsorption by up to 0.01 eV (0.5%), a wider cell (where the site was the same) by 0.01 eV (0.6%), and more held layers by 0.07 eV (3.3%), where the percentages are of those energies' mean size.", "method": "Plane-wave PAW DFT in our DFT code. rev-vdW-DF2 made the structures and vibrations, from starts that learned potentials proposed, and r²SCAN+rVV10, optB88-vdW and RPBE are single points on those structures. optB88-vdW is close kin to rev-vdW-DF2, so their agreement shows little. RPBE has no dispersion, so it binds large fragments too weakly, to the slab and to each other. A star marks what is adsorbed. Energies are electronic, with no zero-point energy unless they say so. PET-MAD ran with D3 dispersion. The slab is Ru64, with its lowest 32 atoms held, in a cell of 1.02 nm² by 22.5 Å, with a dipole correction. Its k-mesh is 2×2 shifted for structures and 3×3 shifted for energies, which are extrapolated from a Gaussian smearing of 0.2 eV. Each energy had a search for lower electronic states. rev-vdW-DF2's also tested for a magnet, and the other methods have spin only where it found one. In a bond or a structure the slab's atoms are marked (s) and the layer's (l), and z is from the slab's highest atom under the layer alone. Atoms count as bonded within 1.22 times the sum of their covalent radii plus 0.1 Å, and hollows of different stacking aren't told apart. Wavenumbers are with the slab held still, so by the reduced mass the stretch of a bond to one of its atoms is too low, by up to about half where that atom is much the lighter. The layer is held still too, so the stretch of a heavy atom's bond to one of its light atoms can be several times too low. The layer's copies are spectators, and whatever the equation names is added to them. Every structure has that same count, which stay whole on the slab but are arranged anew, and its energy is taken against the layer alone, as its own search arranged it, which needn't be the lowest way. What is added can squeeze the spectators into the rest of a small cell, which can cost more than on a wide face at this coverage. Only a metal atom that is added, bare or in a complex, may bond to spectators, and not if one of its ligands is their like. Any other bond to one counts as another species, and so as another step. Whether such a layer would form, or last at a process's temperature, isn't tested here. Each reactant and product is at its lowest found, in a cell of its own with the whole layer. But H2* was sought by landing the free molecule, so a lower form may lie behind a barrier. A path may pass through such a form, and the values still count from the given one.", "the_layer_alone_in_rev-vdW-DF2": {"copies_by_their_bonds": {"C to 1 Ru (×3)": 2, "C to 1 Ru; C to 2 Ru (×2)": 1}}, "search": "The learned potential PET-MAD began 18 scans and 40 guesses with the bonds half made, tried tops in 64 further arrangements of the spectators, and refined the lowest. DFT tried 3 of its lowest paths, and a lower one may exist. Moves between sites, of the spectators too, are taken to be faster than the step.", "known_errors": ["Against 15 barriers of small molecules on Ru, Rh, Ir and NiAl, derived from measurements (three are those of functionals that match molecular beams, one of them RPBE), the mean absolute error was 0.41 eV (46% of the mean size) in rev-vdW-DF2, 0.50 (55%) in r²SCAN+rVV10, 0.35 (39%) in optB88-vdW and 0.16 (18%) in RPBE. On average rev-vdW-DF2 put the 7 from the gas 0.56 eV (77%) too low, the 5 splittings on the surface 0.29 eV (31%) too low and the 3 recombinations 0.28 eV (22%) too high. In rev-vdW-DF2, 29 differences between them of over 0.2 eV (0.87 on average) were 58% off, and 86% had the right sign. So rev-vdW-DF2 missed our pass mark (0.2 eV and 25%, with differences under 50% off and 85% right in sign). RPBE met it. Trends between faces are barely tested. No measured case had a halogen, a precursor or a large ligand, or was on Mo or a silicide.", "That check is of clean faces. Among spectators only two values were checked, water's binding among O on Ru and CO's barrier to burning among O on Rh (with 0.44 of a layer, against the measured 0.5), and the mean absolute error was 0.18 eV (20% of the mean size) in rev-vdW-DF2, 0.33 (37%) in r²SCAN+rVV10, 0.18 (21%) in optB88-vdW and 0.27 (30%) in RPBE. These are too few for a pass.", "A lower arrangement may exist. A fragment that is no step's reactant has seldom had such a start.", "Of 161 random states and tops on covered faces, a search twice as long from another seed found one lower by over 0.1 eV for 29 (18%), by 1.12 eV at most, and only a higher one for 25. It found one for 1 of the 2 that had none.", "In 14 random cases with no spin in the narrower cells, VASP's r²SCAN+rVV10 gave the saddles' heights over their two ends within 0.008 eV of this program's on average (1.0% of their mean size), and 0.04 eV at worst."], "outcome": "The top is a saddle that was converged on DFT's forces, with a negative curvature along its mode. DFT relaxations from its two sides gave the structures before and after it. Those could stop at 0.05 eV/Å, so either may be a shelf and no true minimum.", "top_above_the_reactants_eV": {"covered": {"rev-vdW-DF2": 0.01, "r²SCAN+rVV10": 0.01, "optB88-vdW": 0.03, "RPBE": 0.07, "range": "0.06 eV, of values near zero (0.02 eV without RPBE)"}, "clean": {"rev-vdW-DF2": 0.04, "r²SCAN+rVV10": 0.02, "optB88-vdW": 0.05, "RPBE": 0.04}}, "top_above_the_free_molecule_eV": {"covered": {"rev-vdW-DF2": -0.41, "r²SCAN+rVV10": -0.59, "optB88-vdW": -0.31, "RPBE": -0.04, "range": "0.55 eV, 163% of their mean size (0.28 eV without RPBE)", "signs": "agree"}, "clean": {"rev-vdW-DF2": -0.49, "r²SCAN+rVV10": -0.67, "optB88-vdW": -0.39, "RPBE": -0.25}}, "top_above_the_products_eV": {"covered": {"rev-vdW-DF2": 0.77, "r²SCAN+rVV10": 0.85, "optB88-vdW": 0.69, "RPBE": 0.63, "range": "0.22 eV, 30% of their mean size (0.16 eV without RPBE)"}, "clean": {"rev-vdW-DF2": 0.75, "r²SCAN+rVV10": 0.79, "optB88-vdW": 0.72, "RPBE": 0.7}}, "reaction_energy_eV": {"covered": {"rev-vdW-DF2": -0.75, "r²SCAN+rVV10": -0.84, "optB88-vdW": -0.66, "RPBE": -0.56, "range": "0.28 eV, 40% of their mean size (0.18 eV without RPBE)", "signs": "agree"}, "clean": {"rev-vdW-DF2": -0.71, "r²SCAN+rVV10": -0.77, "optB88-vdW": -0.67, "RPBE": -0.66}}, "rise_of_the_top_from_the_clean_face_eV": {"rev-vdW-DF2": 0.07, "r²SCAN+rVV10": 0.08, "optB88-vdW": 0.08, "RPBE": 0.21, "range": "0.14 eV, 127% of their mean size (0.01 eV without RPBE)", "signs": "agree"}, "entrance": "PET-MAD pressed the molecule through the layer onto the slab and lifted it off in several ways, and DFT relaxed only the highest point of the lowest one or two, with the height of its centre held and springs that keep its bonds from stretching far, which can raise it. A point whose layer then moved by over 0.8 Å is passed over, so the easiest way in may be lower. It lay 4.4 Å from the slab, and at -0.11 eV against the free molecule in rev-vdW-DF2. So no clear barrier over the gas was seen, but the potential may hide one further in.", "rates": {"about": "By transition-state theory, at kT/h over the highest in free energy of the top and the two sides, with no tunnelling, diffusion or count of equivalent paths. Where two fragments meet, a constant is per site, and is to be multiplied by both coverages. The adsorbate's atoms vibrate harmonically on a rigid slab, with imaginary modes and those under 50 cm⁻¹ raised to that, which understates the entropy of what is loosely bound. They leave out the layer's own vibrations and the entropy of its arrangements.", "°C": [200, 300, 400], "forward": "In every method its free energy only falls, so it's at the theory's ceiling of kT/h, about 1e13 per s.", "backward": {"rev-vdW-DF2_zero_point_change_to_the_top_eV": -0.05, "rev-vdW-DF2_prefactor_over_the_top_at_300_°C_per_s": "4.8e+13", "log10_rate_constant_per_s": {"rev-vdW-DF2": [5.1, 6.7, 7.8], "r²SCAN+rVV10": [4.1, 5.9, 7.1], "optB88-vdW": [6.1, 7.5, 8.5], "RPBE": [7.1, 8.3, 9.2], "range": [3.0, 2.4, 2.1], "range_without_RPBE": [2.0, 1.6, 1.4]}}, "from_the_gas": {"about": "Of an ideal gas that is trapped at every collision, and then either leaves or takes this step, on 15 sites a nm². It assumes a free way to where the path begins, which may be a ready hole in the layer, so the real chance may be orders of magnitude lower.", "collisions_per_site_and_s_at_10_Pa": [57000.0, 52000.0, 48000.0], "log10_chance_per_collision_if_the_way_in_is_free": {"rev-vdW-DF2": [0.0, 0.0, 0.0], "r²SCAN+rVV10": [0.0, 0.0, 0.0], "optB88-vdW": [0.0, 0.0, -0.1], "RPBE": [-0.9, -1.0, -1.0], "range": [0.9, 1.0, 1.0], "range_without_RPBE": [0.0, 0.0, 0.1]}}}, "in_rev-vdW-DF2": {"apart": {"H2*": "H to 1 Ru (×2)", "H*": "H to 3 Ru"}, "along_the_path": {"before": {"eV_against_the_top_on_the_structures_mesh": -0.01, "parting_H1–H2_Å": 0.95, "bonded": "H to 1 Ru (×2)"}, "top": {"eV_against_the_top_on_the_structures_mesh": 0.0, "parting_H1–H2_Å": 1.11, "bonded": "H to 1 Ru (×2)"}, "after": {"eV_against_the_top_on_the_structures_mesh": -0.68, "parting_H1–H2_Å": 3.13, "bonded": "H to 3 Ru (×2)"}}, "at_the_top": {"bonds_to_the_slab_Å": {"H1–Ru(s)": [1.67], "H2–Ru(s)": [1.68]}, "bader_charge_e": -0.16, "bader_charges_e": {"H1": -0.08, "H2": -0.07}, "work_function_eV": {"the_layer_alone": 3.92, "with_it": 3.9}, "wavenumbers_cm-1": "650i 184 268 376 1806 1868", "to_the_nearest_spectators_Å": ["H1–H(l) 2.43", "H1–H(l) 2.92", "H2–H(l) 3.29"], "structure_Å": "H1 0.00 0.00 1.64; H2 -0.82 -0.74 1.57; Ru(s) -0.35 -0.27 0.03; H(l) -0.91 2.03 2.63; H(l) 2.86 -0.34 2.09; H(l) -0.64 -3.87 2.56"}}, "doubts": ["Some of these results are doubtful; see the notes after them."], "notes_on_the_results": {"doubts": ["On PET-MAD 9 of 40 starts of H2* on the clean face broke up, so it may split as it lands. Its state is only the lowest that stayed whole."]}, "run_times": ["a search for a fragment's layers with the learned potential PET-MAD (136 atoms): 3,846 s on 16 vCPUs (AMD EPYC).", "anneals by molecular dynamics, and relaxations with a learned potential, and not DFT (88 atoms): 125 s on one shared H100.", "relaxations with a learned potential, and not DFT (88 atoms): 2 s on one shared H100.", "rev-vdW-DF2 relaxation of a slab in our DFT code, 4 runs (88 atoms): 64 to 194 s each on 16 vCPUs (AMD EPYC).", "rev-vdW-DF2 single point on a slab in our DFT code, with a search for lower electronic states, 4 runs (88 to 90 atoms): 33 to 490 s each on 16 vCPUs (AMD EPYC).", "a search for a fragment's poses with the learned potential PET-MAD (66 atoms): 158 s on 16 vCPUs (AMD EPYC).", "a search for a step's saddles with the learned potential PET-MAD, 2 runs (66 to 90 atoms): 365 to 879 s each on 16 vCPUs (AMD EPYC, Intel Xeon).", "a search for a fragment's poses among spectators with the learned potential PET-MAD (90 atoms): 596 s on 16 vCPUs (Intel Xeon).", "rev-vdW-DF2 search for a saddle and its ends in our DFT code, with the learned potential PET-MAD choosing the steps (90 atoms): 828 s on 16 vCPUs (Intel Xeon).", "r²SCAN+rVV10 single point on a slab in our DFT code, with a search for lower electronic states, 2 runs (88 to 90 atoms): 179 to 271 s each on 16 vCPUs (Intel Xeon).", "optB88-vdW single point on a slab in our DFT code, with a search for lower electronic states, 2 runs (88 to 90 atoms): 47 to 106 s each on 16 vCPUs (AMD EPYC, Intel Xeon).", "RPBE single point on a slab in our DFT code, with a search for lower electronic states, 2 runs (88 to 90 atoms): 45 to 78 s each on 16 vCPUs (Intel Xeon).", "rev-vdW-DF2 force constants of an adsorbate by finite differences in our DFT code (90 atoms): 127 s on 16 vCPUs (AMD EPYC)."]}